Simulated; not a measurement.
{"material": "bilayer TiTeSe₄", "family": "van der Waals bilayers", "design": {"layer": "TiTeSe4"}, "joint": "bilayer TiTeSe₄", "method": "Two layers in vacuum, at 0 K, with their atoms and lattice relaxed in r²SCAN+rVV10 (PAW, 500 eV, and 700 eV for the lattice). They are also pressed up to 1.2 Å closer and relaxed again, and the lower minimum is kept. Stiffnesses are those between the layers' centres of mass, with each plane of atoms free to move as a whole, and that for shear is the mean of two directions. The parted layers keep the joint's lattice. Where a crystal has two unlike gaps that alternate, only one is calculated. Band gaps are found on a k-mesh, where any spin–orbit shift is r²SCAN's, and any shift to HSE06 is interpolated from a mesh that may be coarser. Energies and forces have no spin–orbit coupling or dipole correction. No other stacking, magnetic order or charge-density wave is sought.", "check_against_measurements": {"summary": "Against the shear modes of few-layer graphene, hBN and 18 stacks of chalcogenides, measured by Raman scattering or pump and probe, the mean shear stiffness was 38% off in a change between two of them, and it met the check's bar only without Bi₂Te₃ (Zhao et al., 2014), which had been set aside beforehand. It was too low in every case, and by 26 to 62% in the tellurides, among them MnBi₂Te₄ (Bartram et al., 2022), the only magnet or ternary, and one crystal's softer direction was threefold off (Froehlicher et al., 2017). Against breathing modes the normal stiffness was too low in 17 of 20 crystals, and most of its error is from Bi₂Te₃ and MnBi₂Te₄, whose measurements others contradict. The gap was 0.15 Å wider on average than 26 bulk crystals' (Crystallography Open Database), or 0.08 Å without the four whose outermost atoms are pnictogens. The work of separation missed its bar, and at 0.19 J/m² off in a change did no better than predicting none.", "properties": {"shear stiffness": {"bar": "met", "least_change_taken_as_resolved": "40%"}, "normal stiffness": {"bar": "missed, with an error in a change of 76% on all 20 crystals, against a bar of 28%, and 104% for predicting no change", "least_change_taken_as_resolved": "80%"}, "gap between the layers": {"bar": "missed, with an error in a change of 0.33 Å, against a bar of 0.15, and 0.64 for predicting no change", "least_change_taken_as_resolved": "0.35 Å"}}, "failed": {"work of separation": "an error in a change of 0.19 J/m², against a bar of 0.10 and 0.19 for predicting no change"}}, "start": "The layers began as they lie in a library's structure of the crystal, which a learned potential had relaxed. The library doesn't list that structure as measured. Their gap began at 3.35 Å. Once relaxed, they were pressed 1.2 Å closer and relaxed again, which led to the same energy, within 0.002 J/m².", "spins": "The calculation has no spin polarisation.", "k_mesh": [15, 8], "values": {"normal_stiffness_GPa_per_nm": 52.2, "breathing_mode_per_cm": 29.9, "breathing_mode_share_of_rigid_motion": 1.0, "shear_stiffness_GPa_per_nm": 16.7, "shear_modes_per_cm": [15.7, 18.1], "gap_between_outermost_nuclei_angstrom": 2.939, "nearest_atoms": "Se–Se", "nearest_distance_angstrom": 3.64, "work_of_separation_J_per_m2": 0.292, "rigid_pull_angstrom_and_J_per_m2": [[-0.364, 0.0499], [-0.184, 0.0108], [-0.004, 0.0], [0.176, 0.007], [0.356, 0.0244], [0.536, 0.0471], [0.716, 0.0718], [0.896, 0.0963], [1.076, 0.1194]], "one_layer_as_it_lies_in_the_joint": {"method": "HSE06 plus r²SCAN's spin–orbit shift", "band_gap_eV": 0.65}, "bilayer": {"method": "HSE06 plus r²SCAN's spin–orbit shift", "band_gap_eV": 0.59}}, "structure_before_relaxing": {"lattice_angstrom": [[3.7922, 0.0, 0.0], [0.0, 6.7181, 0.0], [0.0, 0.0, 25.92]], "symbols": ["Ti", "Se", "Te", "Se", "Se", "Se", "Ti", "Se", "Te", "Se", "Se", "Se"], "positions_angstrom": [[1.896, 0.0, 9.71], [0.0, 5.705, 8.222], [0.0, 3.359, 9.71], [1.896, 2.049, 8.133], [0.0, 1.013, 11.197], [1.896, 4.669, 11.286], [1.896, 0.044, 16.21], [0.0, 5.749, 14.723], [0.0, 3.403, 16.21], [1.896, 2.092, 14.634], [0.0, 1.057, 17.698], [1.896, 4.713, 17.787]], "layer": [0, 0, 0, 0, 0, 0, 1, 1, 1, 1, 1, 1]}, "structure": {"lattice_angstrom": [[3.7349, 0.0, 0.0], [0.0, 6.6647, 0.0], [0.0, 0.0, 25.92]], "symbols": ["Ti", "Se", "Te", "Se", "Se", "Se", "Ti", "Se", "Te", "Se", "Se", "Se"], "positions_angstrom": [[1.867, -0.044, 9.963], [0.0, 5.615, 8.446], [0.0, 3.305, 9.9], [1.867, 1.985, 8.358], [0.0, 0.984, 11.42], [1.867, 4.576, 11.492], [1.867, 0.087, 15.961], [0.0, 5.724, 14.504], [0.0, 3.403, 16.024], [1.867, 2.132, 14.432], [0.0, 1.093, 17.478], [1.867, 4.723, 17.566]], "layer": [0, 0, 0, 0, 0, 0, 1, 1, 1, 1, 1, 1]}, "run_times": ["r²SCAN+rVV10 relaxation of the lattice in the DFT code, 2 runs (12 atoms): 225 to 343 s each on 16 vCPUs (AMD EPYC, Intel Xeon).", "r²SCAN+rVV10 relaxation (12 atoms): 25 s on 16 vCPUs (AMD EPYC).", "r²SCAN+rVV10 relaxation, 2 runs (6 atoms): 380 to 386 s each on 4 vCPUs (AMD EPYC).", "r²SCAN+rVV10 single points, 6 runs (12 atoms): 114 to 320 s each on 16 vCPUs (AMD EPYC).", "r²SCAN+rVV10 band edges, 4 runs (6 to 12 atoms): 15 to 26 s each on 16 vCPUs (AMD EPYC).", "r²SCAN spin–orbit band edges, 2 runs (6 to 12 atoms): 156 to 477 s each on 16 vCPUs (AMD EPYC).", "HSE06 band edges, 2 runs (6 to 12 atoms): 132 to 352 s each on 16 vCPUs (AMD EPYC)."]}